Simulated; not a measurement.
{"formula": "Ti4MnAl3", "space_group": "P4/mmm", "property": "relaxed structure and formation energy", "method": {"name": "r²SCAN", "program": "dft", "known_error": "On magnetic metals in our tests, it missed measured formation enthalpies by 0.08 eV per atom and volumes by 2% on average. Its competing phases and elements may have used any of our builds. Put on one zero, their energies agreed within 0.13 meV per atom in nine of ten, but about one magnetic run in fifty ended in another state."}, "notes": ["A learned potential took the relaxation's first steps, and DFT finished it. No distortion of lower symmetry was looked for, except any that an order of spins or orbitals brings, so the crystal may be unstable against one.", "The hull is built from a list of measured and predicted phases of these elements, in the same method. Most of those were relaxed by a learned potential and then loosely by DFT, which in a few left the potential's cell as it was.", "In our tests the cohesive energies of 22 transition metals missed by 0.4 eV per atom on average, and a compound carries its elements' errors in proportion.", "The states at the Fermi level are averaged over about 0.1 eV.", "A label such as Ti1 counts that element's sites, in the structure's order.", "The formation energy is relative to ω-Ti (lower in r²SCAN than its usual form), antiferromagnetic δ-Mn (lower in r²SCAN than its usual form) and fcc Al.", "Our list of phases has no other structure of this formula, so none was compared."], "caution": "Some of these results are doubtful; see the notes after them.", "structure": {"cell": {"a": 2.977, "c": 13.879}, "sites": [["Ti", "2g", 0, 0, 0.1006], ["Ti", "2g", 0, 0, 0.3639], ["Mn", "1c", 0.5, 0.5, 0], ["Al", "1d", 0.5, 0.5, 0.5], ["Al", "2h", 0.5, 0.5, 0.2328]], "relaxed_in": "r²SCAN", "before_relaxation": {"source": "a calculated one from the Alexandria database", "space_group": "P4/mmm", "cell": {"a": 2.966, "c": 14.127}, "sites": [["Ti", "2g", 0, 0, 0.1005], ["Ti", "2g", 0, 0, 0.3647], ["Mn", "1c", 0.5, 0.5, 0], ["Al", "1d", 0.5, 0.5, 0.5], ["Al", "2h", 0.5, 0.5, 0.2338]]}}, "values": {"formation_energy_eV_per_atom": -0.334, "energy_above_hull_meV_per_atom": 72, "cohesive_energy_eV_per_atom": 4.43, "band_gap_eV": 0.0, "states_at_fermi_level_per_eV_per_atom": 0.76, "unenhanced_sommerfeld_coefficient_mJ_per_K2_per_mol_of_atoms": 1.8, "density_g_per_cm3": 4.42, "volume_Å3_per_atom": 15.38, "magnetic_order": "ferrimagnetic", "kind_of_order_is_decided_in_this_method": false, "net_moment_μB_per_formula_unit": 0.5, "dimensions_of_bonding": 3, "is_polar": false, "nearest_neighbours_Å": {"Ti–Mn": 2.53, "Ti–Al": 2.78}, "neighbours": {"Ti1": "4 Mn at 2.53 Å, 4 Al at 2.79 Å and 5 Ti (1 at 2.79 and 4 at 2.98 Å)", "Ti2": "8 Al (4 at 2.78 and 4 at 2.83 Å) and 4 Ti at 2.98 Å [cuboctahedron]", "Mn": "8 Ti at 2.53 Å and 4 Mn at 2.98 Å", "Al1": "8 Ti at 2.83 Å and 4 Al at 2.98 Å [cuboctahedron]", "Al2": "8 Ti (4 at 2.78 and 4 at 2.79 Å) and 4 Al at 2.98 Å"}, "shortest_distances_of_other_pairs_Å": {"Mn–Al": 3.23}, "lowest_mixture_of_other_formulas": [{"formula": "TiAl", "space_group": "P4/mmm", "share_of_atoms": 0.5, "formation_energy_eV_per_atom": -0.444, "structure_is_from": "the Materials Project"}, {"formula": "Ti2MnAl", "space_group": "F-43m", "share_of_atoms": 0.5, "formation_energy_eV_per_atom": -0.368, "structure_is_from": "the Materials Project"}], "energy_above_that_mixture_meV_per_atom": 72}, "notes_on_the_results": {"notes": ["The magnetic order is undecided, since the lowest states are too close to rank with confidence. DFT often gives a metal weak moments that the real one lacks, so this one's may not be real."]}, "run_times": {"relaxation_and_ground_state": ["The learned potential PET-OMat, first guess at the structure, which DFT may not use (8 atoms): 10 s on 4 vCPUs (AMD EPYC).", "r²SCAN single point, 16 runs: from 8 s (8 atoms, 288 k-points, light settings) to 33 s (16 atoms, 128 k-points, spin-polarised, light settings) on 4 vCPUs (AMD EPYC), summing to 5.3 min.", "r²SCAN single point, 9 runs (16 atoms, spin-polarised): from 10 s (144 k-points, light settings) to 23 s (392 k-points) on 16 vCPUs, summing to 2.2 min.", "r²SCAN relaxation, 4 runs (spin-polarised): from 18 s (8 atoms, 288 k-points, 8 steps) to 23 s (16 atoms, 144 k-points, 9 steps) on 16 vCPUs (AMD EPYC), summing to 84 s.", "r²SCAN single point (8 atoms, 256 k-points, spin-polarised, light settings): 2.4 min on 4 vCPUs (AMD EPYC).", "r²SCAN single point with band energies (8 atoms, 784 k-points, bands at 198 k-points, spin-polarised): 15 s on 16 vCPUs (AMD EPYC).", "Together these used 92 vCPU-minutes."]}}